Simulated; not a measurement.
{"step": "HCOOH* → HCOO* + H*", "covered_by": "(MeCp)*, 3 in the cell, or 1.6 a nm²", "abbreviations": {"MeCp": "methylcyclopentadienyl, C6H7"}, "face": "Ir(211)", "about": "Part of a network of reactions for the thermal atomic layer deposition of Ir on itself. The slab was cut from the crystal at rev-vdW-DF2's lattice (a = 3.859 Å), and is 8.5 Å thick, with its lowest 50% of atoms held. It has (111) terraces three atoms wide, between (100) steps. In rev-vdW-DF2's tests of this slab with Cl, CO and an adatom, a finer k-mesh than the energies' moved an energy of adsorption by up to 0.008 eV (0.4%), a wider cell (where the site was the same) by 0.009 eV (0.5%), and more held layers by 0.02 eV (1.2%), where the percentages are of those energies' mean size.", "method": "Plane-wave PAW DFT in our DFT code. rev-vdW-DF2 made the structures and vibrations, from starts that learned potentials proposed, and r²SCAN+rVV10, optB88-vdW and RPBE are single points on those structures. optB88-vdW is close kin to rev-vdW-DF2, so their agreement shows little. RPBE has no dispersion, so it binds large fragments too weakly, to the slab and to each other. A star marks what is adsorbed. Energies are electronic, with no zero-point energy unless they say so. PET-MAD ran with D3 dispersion. The slab is Ir120, with its lowest 60 atoms held, in a cell of 1.82 nm² by 25 Å, with a dipole correction. Its k-mesh is 2×2 shifted for structures and 2×2 shifted for energies, which are extrapolated from a Gaussian smearing of 0.2 eV. Each energy had a search for lower electronic states. rev-vdW-DF2's also tested for a magnet, and the other methods have spin only where it found one. In a bond or a structure the slab's atoms are marked (s) and the layer's (l), and z is from the slab's highest atom under the layer alone. Atoms count as bonded within 1.22 times the sum of their covalent radii plus 0.1 Å, and hollows of different stacking aren't told apart. Wavenumbers are with the slab held still, so by the reduced mass the stretch of a bond to one of its atoms is too low, by up to about half where that atom is much the lighter. The layer is held still too, so the stretch of a heavy atom's bond to one of its light atoms can be several times too low. The layer's copies are spectators, and whatever the equation names is added to them. Every structure has that same count, which stay whole on the slab but are arranged anew, and its energy is taken against the layer alone, as its own search arranged it, which needn't be the lowest way. What is added can squeeze the spectators into the rest of a small cell, which can cost more than on a wide face at this coverage. Only a metal atom that is added, bare or in a complex, may bond to spectators, and not if one of its ligands is their like. Any other bond to one counts as another species, and so as another step. Whether such a layer would form, or last at a process's temperature, isn't tested here. Each reactant and product is at its lowest found, in a cell of its own with the whole layer.", "the_layer_alone_in_rev-vdW-DF2": {"copies_by_their_bonds": {"C to 1 Ir (×5)": 2, "C to 1 Ir (×4)": 1}}, "search": "The learned potential PET-MAD began 18 scans and 40 guesses with the bonds half made, tried tops in 64 further arrangements of the spectators, and refined the lowest. DFT tried 3 of its lowest paths, and a lower one may exist. Moves between sites, of the spectators too, are taken to be faster than the step.", "known_errors": ["Against 15 barriers of small molecules on Ru, Rh, Ir and NiAl, derived from measurements (three are those of functionals that match molecular beams, one of them RPBE), the mean absolute error was 0.41 eV (46% of the mean size) in rev-vdW-DF2, 0.50 (55%) in r²SCAN+rVV10, 0.35 (39%) in optB88-vdW and 0.16 (18%) in RPBE. On average rev-vdW-DF2 put the 7 from the gas 0.56 eV (77%) too low, the 5 splittings on the surface 0.29 eV (31%) too low and the 3 recombinations 0.28 eV (22%) too high. In rev-vdW-DF2, 29 differences between them of over 0.2 eV (0.87 on average) were 58% off, and 86% had the right sign. So rev-vdW-DF2 missed our pass mark (0.2 eV and 25%, with differences under 50% off and 85% right in sign). RPBE met it. Trends between faces are barely tested. No measured case had a halogen, a precursor or a large ligand, or was on Mo or a silicide.", "That check is of clean faces. Among spectators only two values were checked, water's binding among O on Ru and CO's barrier to burning among O on Rh (with 0.44 of a layer, against the measured 0.5), and the mean absolute error was 0.18 eV (20% of the mean size) in rev-vdW-DF2, 0.33 (37%) in r²SCAN+rVV10, 0.18 (21%) in optB88-vdW and 0.27 (30%) in RPBE. These are too few for a pass.", "A lower arrangement may exist. A fragment that is no step's reactant has seldom had such a start.", "Of 161 random states and tops on covered faces, a search twice as long from another seed found one lower by over 0.1 eV for 29 (18%), by 1.12 eV at most, and only a higher one for 25. It found one for 1 of the 2 that had none.", "In 14 random cases with no spin in the narrower cells, VASP's r²SCAN+rVV10 gave the saddles' heights over their two ends within 0.008 eV of this program's on average (1.0% of their mean size), and 0.04 eV at worst."], "outcome": "The top is a saddle that was converged on DFT's forces, with a negative curvature along its mode. DFT relaxations from its two sides gave the structures before and after it. Those could stop at 0.05 eV/Å, so either may be a shelf and no true minimum.", "top_above_the_reactants_eV": {"covered": {"rev-vdW-DF2": 0.17, "r²SCAN+rVV10": 0.19, "optB88-vdW": 0.18, "RPBE": 0.17, "range": "0.02 eV, 11% of their mean size (0.02 eV without RPBE)"}, "clean": {"rev-vdW-DF2": 0.24, "r²SCAN+rVV10": 0.28, "optB88-vdW": 0.24, "RPBE": 0.2}}, "top_above_the_free_molecule_eV": {"covered": {"rev-vdW-DF2": -0.91, "r²SCAN+rVV10": -1.13, "optB88-vdW": -0.94, "RPBE": -0.15, "range": "0.98 eV, 125% of their mean size (0.22 eV without RPBE)", "signs": "agree"}, "clean": {"rev-vdW-DF2": -0.87, "r²SCAN+rVV10": -1.07, "optB88-vdW": -0.89, "RPBE": -0.27}}, "top_above_the_products_eV": {"covered": {"rev-vdW-DF2": 1.4, "r²SCAN+rVV10": 1.58, "optB88-vdW": 1.39, "RPBE": 1.36, "range": "0.22 eV, 15% of their mean size (0.19 eV without RPBE)"}, "clean": {"rev-vdW-DF2": 1.44, "r²SCAN+rVV10": 1.64, "optB88-vdW": 1.41, "RPBE": 1.33}}, "reaction_energy_eV": {"covered": {"rev-vdW-DF2": -1.22, "r²SCAN+rVV10": -1.39, "optB88-vdW": -1.21, "RPBE": -1.19, "range": "0.20 eV, 16% of their mean size (0.18 eV without RPBE)", "signs": "agree"}, "clean": {"rev-vdW-DF2": -1.2, "r²SCAN+rVV10": -1.36, "optB88-vdW": -1.18, "RPBE": -1.13}}, "rise_of_the_top_from_the_clean_face_eV": {"rev-vdW-DF2": -0.04, "r²SCAN+rVV10": -0.06, "optB88-vdW": -0.05, "RPBE": 0.12, "range": "0.18 eV, of values near zero (0.02 eV without RPBE)", "signs": "differ, but only by RPBE's"}, "rates": {"about": "By transition-state theory, at kT/h over the highest in free energy of the top and the two sides, with no tunnelling, diffusion or count of equivalent paths. Where two fragments meet, a constant is per site, and is to be multiplied by both coverages. The adsorbate's atoms vibrate harmonically on a rigid slab, with imaginary modes and those under 50 cm⁻¹ raised to that, which understates the entropy of what is loosely bound. They leave out the layer's own vibrations and the entropy of its arrangements.", "°C": [200, 300, 400], "forward": {"rev-vdW-DF2_zero_point_change_to_the_top_eV": -0.17, "rev-vdW-DF2_prefactor_over_the_top_at_300_°C_per_s": "5.9e+12", "log10_rate_constant_per_s": {"rev-vdW-DF2": [12.6, 12.7, 12.8], "r²SCAN+rVV10": [12.5, 12.6, 12.7], "optB88-vdW": [12.6, 12.7, 12.7], "RPBE": [12.7, 12.8, 12.8], "range": [0.2, 0.2, 0.1], "range_without_RPBE": [0.1, 0.1, 0.1]}}, "backward": {"rev-vdW-DF2_zero_point_change_to_the_top_eV": -0.07, "rev-vdW-DF2_prefactor_over_the_top_at_300_°C_per_s": "2.4e+13", "log10_rate_constant_per_s": {"rev-vdW-DF2": [-0.8, 1.7, 3.5], "r²SCAN+rVV10": [-2.8, 0.1, 2.2], "optB88-vdW": [-0.7, 1.8, 3.6], "RPBE": [-0.4, 2.1, 3.8], "range": [2.4, 2.0, 1.6], "range_without_RPBE": [2.1, 1.7, 1.4]}}, "from_the_gas": {"about": "Of an ideal gas that is trapped at every collision, and then either leaves or takes this step, on 15 sites a nm². It assumes a free way to where the path begins, which may be a ready hole in the layer, so the real chance may be orders of magnitude lower.", "collisions_per_site_and_s_at_10_Pa": [12000.0, 11000.0, 10000.0], "log10_chance_per_collision_if_the_way_in_is_free": {"rev-vdW-DF2": [0.0, 0.0, 0.0], "r²SCAN+rVV10": [0.0, 0.0, 0.0], "optB88-vdW": [0.0, 0.0, 0.0], "RPBE": [-1.0, -1.4, -1.6], "range": [1.0, 1.4, 1.6], "range_without_RPBE": [0.0, 0.0, 0.0]}}}, "in_rev-vdW-DF2": {"apart": {"HCOOH*": "O to 1 Ir", "H*": "H to 2 Ir", "HCOO*": "O to 1 Ir (×2)"}, "along_the_path": {"before": {"eV_against_the_top_on_the_structures_mesh": -0.09, "parting_O4–H5_Å": 1.02, "bonded": "O to 1 Ir"}, "top": {"eV_against_the_top_on_the_structures_mesh": 0.0, "parting_O4–H5_Å": 1.31, "bonded": "O to 1 Ir; H to 1 Ir"}, "after": {"eV_against_the_top_on_the_structures_mesh": -0.28, "parting_O4–H5_Å": 3.23, "bonded": "O to 1 Ir; H to 1 Ir"}}, "at_the_top": {"bonds_to_the_slab_Å": {"O1–Ir(s)": [2.09], "H5–Ir(s)": [1.78]}, "own_bonds_Å": {"O1–C2": 1.27, "C2–H3": 1.11, "C2–O4": 1.26}, "bader_charge_e": -0.24, "bader_charges_e": {"O1": -1.1, "C2": 1.57, "H3": 0.06, "O4": -1.07, "H5": 0.29}, "work_function_eV": {"the_layer_alone": 4.12, "with_it": 4.06}, "wavenumbers_cm-1": "726i 42 80 109 273 303 386 703 738 956 971 1288 1334 1583 2915", "to_the_nearest_spectators_Å": ["O1–H(l) 2.68", "C2–H(l) 3.47", "C2–H(l) 4.88"], "structure_Å": "O1 0.00 0.00 2.02; C2 0.78 -0.70 2.74; H3 0.90 -0.33 3.77; O4 1.42 -1.74 2.43; H5 1.02 -2.23 1.29; Ir(s) -0.37 -0.19 -0.04; Ir(s) 0.11 -2.85 -0.12; H(l) -2.25 1.45 2.12; H(l) 2.90 1.91 1.89; H(l) -3.09 -3.66 2.53"}}, "notes": ["Some of the clean face's values are from a cell of another width."], "doubts": ["The barrier to getting through the layer from the gas has no estimate here, and may be what limits this step."], "run_times": ["a search for a fragment's layers with the learned potential PET-MAD (224 atoms): 5,634 s on 16 vCPUs (AMD EPYC).", "anneals by molecular dynamics, and relaxations with a learned potential, and not DFT (159 atoms): 67 s on one shared H100.", "relaxations with a learned potential, and not DFT (159 atoms): 1 s on one shared H100.", "rev-vdW-DF2 relaxation of a slab in our DFT code, 4 runs (159 atoms): 487 to 920 s each on 16 vCPUs (AMD EPYC).", "rev-vdW-DF2 single point on a slab in our DFT code, with a search for lower electronic states, 4 runs (159 to 164 atoms): 77 to 725 s each on 16 vCPUs (AMD EPYC, Intel Xeon).", "a search for a fragment's poses with the learned potential PET-MAD (125 atoms): 1,403 s on 16 vCPUs (Intel Xeon).", "a search for a step's saddles with the learned potential PET-MAD, 2 runs (125 to 164 atoms): 1,883 to 2,157 s each on 16 vCPUs (AMD EPYC, Intel Xeon).", "a search for a fragment's poses among spectators with the learned potential PET-MAD (164 atoms): 547 s on 16 vCPUs (AMD EPYC).", "rev-vdW-DF2 search for a saddle and its ends in our DFT code, with the learned potential PET-MAD choosing the steps (164 atoms): 3,029 s on 16 vCPUs (Intel Xeon).", "r²SCAN+rVV10 single point on a slab in our DFT code, with a search for lower electronic states, 2 runs (159 to 164 atoms): 339 to 477 s each on 16 vCPUs (AMD EPYC, Intel Xeon).", "optB88-vdW single point on a slab in our DFT code, with a search for lower electronic states, 2 runs (159 to 164 atoms): 100 to 210 s each on 16 vCPUs (AMD EPYC, Intel Xeon).", "RPBE single point on a slab in our DFT code, with a search for lower electronic states, 2 runs (159 to 164 atoms): 82 to 124 s each on 16 vCPUs (AMD EPYC, Intel Xeon).", "rev-vdW-DF2 force constants of an adsorbate by finite differences in our DFT code (164 atoms): 1,324 s on 16 vCPUs (AMD EPYC)."]}